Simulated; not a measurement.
{"reaction": "Co(acac)(CO)2 → Co(acac)(CO) + CO", "what": "Loss of CO from (acetylacetonato)dicarbonylcobalt as a neutral molecule, in the gas", "ligands": {"acac": "acetylacetonato", "CO": "carbonyl"}, "about": "Each species is calculated as one uncharged molecule in vacuum, in its lowest form found, whatever its form in a real solid, liquid or vapour. Molecules are chosen to fill series, and some have never been made.", "series": ["Loss of CO from M(acac)(CO)2 as a neutral molecule, in the gas", "Loss of CO from Co(CO)2Z as a neutral molecule, in the gas"], "method": {"program": "The DFT code, in Gaussian basis sets, with all electrons and scalar relativity (X2C).", "structures": "Shapes, conformers and spins were searched with the learned potential OrbMol-v2. The lowest few of each spin were then relaxed in PBE0-D3(BJ), which also gave the harmonic vibrations. That used x2c-TZVPPall on C and H, and the energies' basis on other atoms.", "energies": "Single points on those structures, each with a search for lower electronic states, in x2c-TZVPPall (quadruple zeta from K on) with added diffuse functions, and with no counterpoise correction. Open shells are unrestricted, and so is a singlet where that lowers it. Each species has the spin that is lowest in ωB97M-V, which is the main method. ωB97M(2) is a double hybrid. Its second-order term can fail badly for a partly filled d shell, above all in the first row.", "CCSD(T)": "On restricted Hartree–Fock orbitals, in x2c-TZVPPall, plus MP2's change on going to x2c-QZVPPall with added diffuse functions. Hf to Hg instead have cc-pwCVTZ-PP and cc-pwCVQZ-PP, with core potentials. The valence is correlated, with any shells just under it, and the rest is frozen. It isn't extrapolated to a complete basis.", "thermal_terms": "An ideal gas at 1 bar, of rigid rotors with PBE0-D3(BJ)'s unscaled harmonic vibrations. The entropy of modes under about 100 cm⁻¹ is damped by Grimme's formula. Only one conformer counts, so entropies and free energies of floppy molecules are rough. All the methods share these terms, and the spin–orbit shift.", "charges_and_bond_orders": "Intrinsic charges and spin populations come from the DFT code's own form of intrinsic atomic orbitals, and bond orders are Wiberg–Mayer indices in similar orbitals.", "spin_orbit_coupling": "Only degenerate radicals' first-order lowering is counted, from their PBE0 orbitals, or for a free atom from the DFT code's built-in PBE atom."}, "check_against_measurements": "On 25 measured binding enthalpies of neutral ligands (mostly CO on transition metals, and amines and ethers on group 13), ωB97M-V is off by a mean of 13 kJ/mol (12%), and misses the marks that were set beforehand. Its changes between like molecules are 52% off, and 23 of the 27 clear ones have the right sign. The other methods' mean errors are PBE0-D3(BJ) 14% (a miss), r²SCAN-D4 17% (a miss), ωB97M(2) 27% (a miss), CCSD(T) 9.9% on 18. CCSD(T)'s leaves out 2 cases with a free Cu atom or opposed spins, withheld by a rule made after this check showed that such values can be far off.", "check_of_the_search": "Of 139 random reactions that were searched again, with 2.5 times the effort and other random starts, 0 of 263 species and 2 of 32 saddles came out over 4 kJ/mol lower. The largest fall in a barrier was 41 kJ/mol (13%). The reaction enthalpies moved by a mean of 0.1 kJ/mol (0.04%). That leaves out 1 whose repeat hadn't ended.", "doubts": ["Some of these results are doubtful; see the notes after them."], "products_less_reactants": {"enthalpy_at_298_K_kJ_per_mol": {"ωB97M-V": 74.1, "PBE0-D3(BJ)": 91.0, "r²SCAN-D4": 118.0, "ωB97M(2)": 106.4, "CCSD(T)": 90.3}, "agreement": "The 5 values agree on its sign. They span 44 kJ/mol, or 59% of ωB97M-V's.", "its_parts_kJ_per_mol": {"ωB97M-V electronic energy": 78.7, "spin–orbit shift": 0.0, "PBE0-D3(BJ) zero-point energy": -5.6, "heating to 298 K": 1.0}, "PBE0-D3(BJ)_entropy_at_298_K_J_per_mol_K": 141, "ωB97M-V_Gibbs_energy_at_1_bar_kJ_per_mol": {"298 K": 32, "500 K": 2, "700 K": -27}, "D3(BJ)_dispersion's_part_of_PBE0's_value_kJ_per_mol": 7.1}, "the_broken_bond_in_PBE0-D3(BJ)": {"ligand": "CO", "distances_Å": {"Co–C": 1.844}, "bond_order": 0.73, "relaxed_force_constant_N_per_m": 180, "ligand's_intrinsic_charge_e": -0.15, "ligand's_Bader_charge_e": -0.16, "electronic_energy_to_part_the_unrelaxed_fragments_kJ_per_mol": 127, "their_relaxation_afterwards_kJ_per_mol": {"the rest": -30, "the ligand": -1}}, "ceilings_on_the_rate": {"method": "A rough ceiling, as no path was searched: the equilibrium constant, times the rate at which the two products would rejoin if every collision of hard spheres 5 Å across did so, and at most kT/h. A barrier to rejoining, a change of spin or the need to line up makes the real rate lower, perhaps by powers of ten. It's the forward rate alone, in the high-pressure limit, so a small molecule at a reactor's pressure can be far slower, and a surface far faster. The rates aren't checked against measurements, and an error of 10 kJ/mol changes one 8-fold at 300 °C. The methods share their entropies, whose error can be tenfold too, and isn't in the spread.", "200 °C": {"log10_of_the_rate_per_s": {"ωB97M-V": 9.2, "PBE0-D3(BJ)": 7.3, "r²SCAN-D4": 4.4, "ωB97M(2)": 5.7, "CCSD(T)": 7.4}, "spread_across_methods_in_powers_of_ten": 4.8, "in_ωB97M-V": {"set_by": "the products' parting", "ΔH_kJ_per_mol": 72, "log10_of_the_prefactor_of_exp(−ΔH/RT)_per_s": 17.2}}, "300 °C": {"log10_of_the_rate_per_s": {"ωB97M-V": 10.6, "PBE0-D3(BJ)": 9.1, "r²SCAN-D4": 6.6, "ωB97M(2)": 7.7, "CCSD(T)": 9.2}, "spread_across_methods_in_powers_of_ten": 4.0, "in_ωB97M-V": {"set_by": "the products' parting", "ΔH_kJ_per_mol": 71, "log10_of_the_prefactor_of_exp(−ΔH/RT)_per_s": 17.1}}, "400 °C": {"log10_of_the_rate_per_s": {"ωB97M-V": 11.6, "PBE0-D3(BJ)": 10.3, "r²SCAN-D4": 8.2, "ωB97M(2)": 9.1, "CCSD(T)": 10.4}, "spread_across_methods_in_powers_of_ten": 3.4, "in_ωB97M-V": {"set_by": "the products' parting", "ΔH_kJ_per_mol": 70, "log10_of_the_prefactor_of_exp(−ΔH/RT)_per_s": 17.1}}}, "species": [{"species": "Co(acac)(CO)2", "name": "(acetylacetonato)dicarbonylcobalt", "formula": "C7H7CoO4", "spin": "triplet", "⟨S²⟩_in_ωB97M-V": 2.05, "spins_tried": ["singlet", "triplet"], "electronic_energies_of_other_low_spins_over_this_one_kJ_per_mol": {"singlet": {"ωB97M-V": 7.5, "PBE0-D3(BJ)": 5.9, "r²SCAN-D4": -16.8, "ωB97M(2)": -108.4}}, "starts_relaxed": {"by the learned potential": 50, "by DFT, until clearly higher": 3}, "in_PBE0-D3(BJ)": {"bonds_to_the_centre": [{"ligand": "acac", "count": 1, "binds": "by 2 of its 2 possible donor atoms", "distances_Å": {"Co–O": [1.907, 1.997]}, "sum_of_those_bonds'_orders": 0.51, "ligand's_intrinsic_charge_e": -0.67}, {"ligand": "CO", "count": 2, "distances_Å": {"Co–C": 1.843}, "bond_order": 0.73, "relaxed_force_constant_N_per_m": 182, "ligand's_intrinsic_charge_e": -0.15}], "angles_degrees": {"C–Co–C": [98], "C–Co–O": [101, 127, 128], "O–Co–O": [94]}, "centre's_charge_e": {"intrinsic": 0.96, "Bader": 1.02}, "centre's_intrinsic_spin_population": 1.95, "dipole_moment_D": 2.06, "highest_filled_level_eV": -6.4, "orbital_gap_eV": 4.74, "zero_point_energy_kJ_per_mol": 336.7, "entropy_at_298_K_J_per_mol_K": 507, "strongest_harmonic_infrared_bands_[cm⁻¹,km/mol]": [[1446, 221], [1571, 456], [1652, 556], [2114, 1131], [2177, 584]], "atoms_Å": "Co 0.000 0.000 0.000; C 3.602 -1.845 1.104; C 2.180 -1.383 1.203; O 1.752 -0.726 0.200; C 1.437 -1.686 2.341; C 0.099 -1.313 2.568; C -0.549 -1.717 3.861; O -0.628 -0.655 1.779; H 3.713 -2.470 0.216; H 3.922 -2.402 1.982; H 4.251 -0.978 0.967; H 1.930 -2.253 3.117; H 0.107 -2.314 4.492; H -1.458 -2.279 3.644; H -0.850 -0.818 4.403; C -0.520 1.767 0.072; O -0.877 2.841 0.148; C -1.344 -0.624 -1.098; O -2.204 -1.009 -1.730"}}, {"species": "Co(acac)(CO)", "name": "(acetylacetonato)(carbonyl)cobalt", "formula": "C6H7CoO3", "spin": "triplet", "⟨S²⟩_in_ωB97M-V": 2.039, "spins_tried": ["singlet", "triplet"], "electronic_energies_of_other_low_spins_over_this_one_kJ_per_mol": {"broken-symmetry singlet (a mixture of spins, with ⟨S²⟩ = 0.84 in ωB97M-V)": {"ωB97M-V": 47.7, "PBE0-D3(BJ)": 53.0, "r²SCAN-D4": 52.1, "ωB97M(2)": 26.6}}, "starts_relaxed": {"by the learned potential": 46, "by DFT, until clearly higher": 3}, "in_PBE0-D3(BJ)": {"bonds_to_the_centre": [{"ligand": "acac", "count": 1, "binds": "by 2 of its 2 possible donor atoms", "distances_Å": {"Co–O": [1.884, 1.984]}, "sum_of_those_bonds'_orders": 0.54, "ligand's_intrinsic_charge_e": -0.7}, {"ligand": "CO", "count": 1, "distances_Å": {"Co–C": 1.773}, "bond_order": 0.97, "relaxed_force_constant_N_per_m": 304, "ligand's_intrinsic_charge_e": -0.19}], "angles_degrees": {"C–Co–O": [105, 161], "O–Co–O": [94]}, "centre's_charge_e": {"intrinsic": 0.89, "Bader": 0.96}, "centre's_intrinsic_spin_population": 2.06, "dipole_moment_D": 2.51, "highest_filled_level_eV": -6.23, "orbital_gap_eV": 4.68, "zero_point_energy_kJ_per_mol": 317.8, "entropy_at_298_K_J_per_mol_K": 450, "strongest_harmonic_infrared_bands_[cm⁻¹,km/mol]": [[1448, 209], [1504, 114], [1573, 472], [1645, 492], [2130, 1029]], "atoms_Å": "Co 0.000 0.000 0.000; C 3.372 -2.223 -1.054; C 2.060 -1.517 -1.211; O 1.612 -0.963 -0.155; C 1.428 -1.505 -2.451; C 0.199 -0.879 -2.731; C -0.345 -0.954 -4.128; O -0.507 -0.244 -1.902; H 3.277 -2.990 -0.282; H 3.711 -2.682 -1.980; H 4.123 -1.511 -0.706; H 1.921 -2.017 -3.264; H 0.283 -1.544 -4.793; H -0.441 0.058 -4.526; H -1.348 -1.382 -4.098; C -1.322 0.950 0.702; O -2.173 1.561 1.153"}}, {"species": "CO", "name": "carbon monoxide", "formula": "CO", "smiles": "[C-]#[O+]", "spin": "singlet"}], "notes_on_the_results": {"doubts": ["The methods disagree on the spin of Co(acac)(CO)2: the singlet is lower in r²SCAN-D4 and ωB97M(2). Every value is for the triplet.", "The DFT code warned of Co(acac)(CO) in CCSD(T) (other roots), so that method's value is less sure."]}, "run_times": ["search over shapes, conformers and spins, with the learned potential OrbMol-v2, 3 runs (2 to 19 atoms): 11 to 319 s each on 4 vCPUs (AMD EPYC, Intel Xeon).", "PBE0-D3(BJ) relaxations and vibrations, in the DFT code, 2 runs (17 to 19 atoms): 1,066 to 1,405 s each on 8 vCPUs (AMD EPYC).", "single points in four functionals, with PBE0's charges and bond orders, in the DFT code, 4 runs (17 to 19 atoms): 320 to 752 s each on 8 vCPUs (AMD EPYC).", "PBE0-D3(BJ) relaxations and vibrations, in the DFT code (2 atoms): 6 s on 4 vCPUs (AMD EPYC).", "single points in four functionals, with PBE0's charges and bond orders, in the DFT code (2 atoms): 9 s on 4 vCPUs (AMD EPYC).", "CCSD(T) in a triple-zeta basis, and MP2 in a quadruple-zeta one, in the DFT code (19 atoms): 138 s on one H200.", "CCSD(T) in a triple-zeta basis, and MP2 in a quadruple-zeta one, in the DFT code (17 atoms): 263 s on one H100.", "CCSD(T) in a triple-zeta basis, and MP2 in a quadruple-zeta one, in the DFT code (2 atoms): 3 s on 4 vCPUs (AMD EPYC).", "PBE0-D3(BJ) single points of the two unrelaxed fragments, in the DFT code (17 atoms): 27 s on 8 vCPUs (AMD EPYC)."]}